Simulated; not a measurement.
{"formula": "ScMg2Ag8", "space_group": "C2/m", "property": "relaxed structure and formation energy", "method": {"name": "r²SCAN", "program": "dft", "known_error": "On alloys and other crystals with few anions or none in our tests, it missed measured formation enthalpies by 0.05 eV per atom and volumes by 1.5% on average. Its competing phases and elements may have used any of our builds. Put on one zero, their energies agreed within 0.13 meV per atom in nine of ten, but about one magnetic run in fifty ended in another state."}, "notes": ["A learned potential took the relaxation's first steps, and DFT finished it. No distortion of lower symmetry was looked for, except any that an order of spins or orbitals brings, so the crystal may be unstable against one.", "The hull is built from a list of measured and predicted phases of these elements, in the same method. Most of those were relaxed by a learned potential and then loosely by DFT, which in a few left the potential's cell as it was.", "In our tests the cohesive energies of 22 transition metals missed by 0.4 eV per atom on average, and a compound carries its elements' errors in proportion.", "The states at the Fermi level are averaged over about 0.1 eV.", "A label such as Ag1 counts that element's sites, in the structure's order.", "The formation energy is relative to hcp Sc (ferromagnetic in r²SCAN, unlike the real metal; the moments lower that metal by about 40 meV per Sc atom), hcp Mg and fcc Ag.", "Our list of phases has no other structure of this formula, so none was compared."], "structure": {"cell": {"a": 14.823, "b": 4.131, "c": 6.639, "beta": 106.43}, "sites": [["Sc", "2a", 0, 0, 0], ["Mg", "4i", 0.2757, 0, 0.3499], ["Ag", "4i", 0.0946, 0, 0.4576], ["Ag", "4i", 0.1809, 0, 0.9094], ["Ag", "4i", 0.3611, 0, 0.8103], ["Ag", "4i", 0.4568, 0, 0.2741]], "relaxed_in": "r²SCAN", "before_relaxation": {"source": "a calculated one from the Alexandria database", "space_group": "C2/m", "cell": {"a": 14.804, "b": 4.241, "c": 6.71, "beta": 107.74}, "sites": [["Sc", "2a", 0, 0, 0], ["Mg", "4i", 0.2758, 0, 0.3494], ["Ag", "4i", 0.0954, 0, 0.4571], ["Ag", "4i", 0.1809, 0, 0.9096], ["Ag", "4i", 0.3604, 0, 0.8092], ["Ag", "4i", 0.4571, 0, 0.2726]]}}, "values": {"formation_energy_eV_per_atom": -0.151, "energy_above_hull_meV_per_atom": 24, "cohesive_energy_eV_per_atom": 2.91, "band_gap_eV": 0.0, "states_at_fermi_level_per_eV_per_atom": 0.31, "unenhanced_sommerfeld_coefficient_mJ_per_K2_per_mol_of_atoms": 0.74, "density_g_per_cm3": 8.15, "volume_Å3_per_atom": 17.72, "magnetic_order": "none", "dimensions_of_bonding": 3, "is_polar": false, "nearest_neighbours_Å": {"Mg–Ag": 2.86, "Sc–Ag": 2.91}, "neighbours": {"Sc": "12 Ag (2 at 2.91, 8 at 2.94 and 2 at 2.96 Å) [cuboctahedron]", "Mg": "10 Ag at 2.86 to 2.97 Å and 2 Mg at 3.11 Å [cuboctahedron]", "Ag1": "3 Mg (2 at 2.86 and 1 at 2.97 Å), 8 Ag at 2.91 to 3.01 Å and 1 Sc at 2.96 Å [cuboctahedron]", "Ag2": "3 Mg (1 at 2.86 and 2 at 2.88 Å), 8 Ag at 2.91 to 2.96 Å and 1 Sc at 2.91 Å [cuboctahedron]", "Ag3": "3 Mg (2 at 2.88 and 1 at 2.96 Å), 7 Ag at 2.91 to 3.00 Å and 2 Sc at 2.94 Å [cuboctahedron]", "Ag4": "1 Mg at 2.87 Å, 9 Ag at 2.91 to 3.00 Å and 2 Sc at 2.94 Å [cuboctahedron]"}, "lowest_mixture_of_other_formulas": [{"formula": "MgAg3", "space_group": "Cmcm", "share_of_atoms": 0.727, "formation_energy_eV_per_atom": -0.13, "structure_is_by_analogy": true}, {"formula": "ScAg2", "space_group": "I4/mmm", "share_of_atoms": 0.273, "formation_energy_eV_per_atom": -0.292, "structure_is_from": "the Materials Project"}], "energy_above_that_mixture_meV_per_atom": 24}, "notes_on_the_results": {"notes": ["No lower state came from starting with parallel or opposed spins."]}, "run_times": {"relaxation_and_ground_state": ["The learned potential PET-MAD, first guess at the structure, which DFT may not use (11 atoms): 15 s on 4 vCPUs (AMD EPYC).", "r²SCAN single point, 5 runs (11 atoms): from 15 s (200 k-points, light settings) to 17 s (240 k-points, light settings) on 4 vCPUs (AMD EPYC), summing to 80 s.", "r²SCAN single point, 8 runs: from 7 s (11 atoms, 200 k-points, spin-polarised, light settings) to 39 s (22 atoms, 120 k-points, spin-polarised, light settings) on 16 vCPUs (AMD EPYC), summing to 2.3 min.", "r²SCAN relaxation, 2 runs (11 atoms): 11 s (450 k-points, 4 steps) and 12 s (200 k-points, 5 steps) on 16 vCPUs.", "r²SCAN single point with band energies (11 atoms, 240 k-points, bands at 333 k-points): 18 s on 16 vCPUs (AMD EPYC).", "Together these used 54 vCPU-minutes."]}}